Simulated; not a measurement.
{"formula": "NaTiO(PO4)", "space_group": "P2_1/c", "property": "lattice thermal conductivity", "of": {"temperature_K": 600}, "method": {"name": "the phonons' Boltzmann equation with three-phonon, four-phonon and isotope scattering, and wave-like tunnelling between branches, on forces from r²SCAN", "program": "The DFT code, phono3py 4.13 and FourPhonon 1.3, with our own scripts for the force constants", "known_error": "In our tests near 300 K, some in PBEsol, crystals that were too anharmonic for this method or had imaginary modes came out at 0.3 to 4 times the measured value."}, "notes": ["The crystal is taken as perfectly ordered, and any mixing of its elements on one kind of site, as in a solid solution, would usually lower the conductivity, and greatly if their masses differ widely.", "Wavevectors q are in the reciprocal axes of the conventional cell.", "The remaining notes are on the crystal's structure and ground state.", "In a wide-gap oxide of Ti, V, Nb, Ta, Mo or W, the gap in r²SCAN is typically 0 to 15% below the measured edge of absorption, by our tests."], "caution": "Some of these results are doubtful; see the notes after them.", "structure": {"cell": {"a": 6.609, "b": 8.505, "c": 7.084, "beta": 115.03}, "sites": [["Na", "4e", 0.249, 0.0799, 0.231], ["Ti", "4e", 0.2518, 0.7433, 0.9851], ["P", "4e", 0.2496, 0.0701, 0.7493], ["O", "4e", 0.0647, 0.1776, 0.5969], ["O", "4e", 0.1582, 0.534, 0.3746], ["O", "4e", 0.2513, 0.681, 0.7509], ["O", "4e", 0.3456, 0.532, 0.1265], ["O", "4e", 0.4297, 0.1811, 0.8998]], "relaxed_in": "r²SCAN", "starting_structure": "a calculated one from the Materials Project"}, "values": {"conductivity_W_per_m_K": null}, "ground_state": {"method": "r²SCAN", "program": "dft", "energy_above_hull_meV_per_atom": 0, "magnetic_order": "none"}, "notes_on_the_results": {"notes": ["The conductivity isn't settled, since at 600 K the calculated widths of its phonons are on average 8.8% of their frequencies, and we trust this perturbation theory only up to 8%. Without four-phonon scattering, whose calculated rates are unsure once they are so high, the mean width would be 5.7%. The fitted force constants give no imaginary phonon.", "The solution itself came to 1.95 W/(m K), as a mean over directions. That and the figures below may be far off, and count as no values. In our tests, crystals that were too anharmonic mostly came out at 0.4 to 0.9 times their measured conductivities, but CuI at 4 times. The force constants were fitted to the forces in 70 randomly displaced supercells, with Born charges found by perturbation theory with r²SCAN.", "By direction, the solution came to 1.75 W/(m K) along a, 1.85 along b and 2.30 along c, and its principal values are 1.70, 1.85 and 2.31. The lowest lies 8° from the normal to b and c.", "The heat capacity is 3.24 MJ/(m³ K). In displacements as large as classical thermal motion's, the cubic forces are 20% of the harmonic ones. The strongest bonds set that figure, which says little of a loosely held atom. Over all the modes, most of which carry little heat, the phonons' widths are on average 8.8% of their frequencies, and would be 5.7% without four-phonon scattering. Four-phonon collisions make 25% of the scattering of those that carry the heat.", "Half of the heat is carried by phonons below 232 cm⁻¹, and nine tenths below 759, in a spectrum that reaches 1140 and whose widest gap runs from 870 to 955. Half is carried by free paths of over 1.5 nm, in modes that hold 2.0% of the heat capacity. Half is carried by phonons that are faster than 3.3 km/s, and half by those that live longer than 0.32 ps. These medians follow whichever modes still carry the heat, so more scattering can raise them.", "By frequency, in steps of 100 cm⁻¹ from zero, the shares of the heat are 31, 16, 10, 5, 4, 3, 11, 13 and 3%, with 4% above 900. By branch, counted from the lowest at each wavevector, the first 6 carry 13, 12, 4, 0, 1 and 1%, and the other 90 together 68%.", "These are the 8 modes with the largest shares of the heat on this mesh of 175 wavevectors, each with its number of equivalent wavevectors, its frequency, speed and lifetime, and their joint share: branch 2 at q = (1/7, 0, 0), ×2, 35 cm⁻¹, 4.3 km/s, 7.2 ps, 3.0%; branch 2 at q = (0, 1/5, 0), ×2, 35 cm⁻¹, 4.2 km/s, 6.3 ps, 2.5%; branch 1 at q = (1/7, 0, −1/5), ×2, 34 cm⁻¹, 3.2 km/s, 8.8 ps, 2.4%; branch 1 at q = (0, 1/5, 0), ×2, 26 cm⁻¹, 3.3 km/s, 9.1 ps, 2.3%; branch 1 at q = (1/7, 0, 0), ×2, 29 cm⁻¹, 3.7 km/s, 6.2 ps, 1.9%; branch 2 at q = (1/7, 1/5, 0), ×4, 54 cm⁻¹, 4.5 km/s, 2.1 ps, 1.7%; branch 3 at q = (0, 1/5, 0), ×2, 67 cm⁻¹, 6.9 km/s, 1.3 ps, 1.3%; branch 2 at q = (1/7, 0, −1/5), ×2, 37 cm⁻¹, 3.9 km/s, 3.0 ps, 1.3%. The modes nearest Γ also stand for the longer waves that the mesh misses, so their shares, and those of the lowest frequencies, depend on the mesh. The four-phonon rates are sampled at random, so the lifetime and share of a mode that is scattered mostly that way can be far off.", "It would be 21% higher without four-phonon scattering, the same with one isotope of each element, and 1% lower by relaxation times, which treat every collision as resisting the flow. Tunnelling between modes gives 49% of it, or 0.96 W/(m K), which is left out of the shares of the heat above. Our own correction for the longest sound waves, which phono3py's mesh samples poorly, gives 5% of the conductivity. In grains of 100 nm, whose walls scatter every phonon, it is 1.90 W/(m K), or 97% as much. That includes 0.97 W/(m K) of tunnelling, which was calculated again with the walls' scattering added to the modes' widths. Of the heat in those grains, tunnelling aside, half is carried below 252 cm⁻¹ and nine tenths below 760, and the lowest three branches carry 26%. With tunnelling, the conductivity within such a grain is 1.68 W/(m K) along a, 1.80 along b and 2.26 along c. Tunnelling isn't calculated again for the mean values without four-phonon scattering and with one isotope of each element, but is held at 0.96 W/(m K).", "By the fitted force constants, the lowest optical mode at Γ is 74 cm⁻¹, with 71% of its kinetic energy on Na, 18% on Ti and 11% on O; and the lowest mode of the waves that double the cell, at q = (0, 1/2, 0), is 63 cm⁻¹, moving the atoms mostly along c, with 41% of its kinetic energy on Na, 29% on O and 21% on Ti. A mode can be low because its atoms are heavy, so these shares needn't show which atom is held most loosely.", "At 600 K its phonons are strongly damped. Heat then also shifts their frequencies, which is left out, and can change the value by a third or more.", "A separate calculation of its harmonic spectrum, by frozen waves, found no imaginary mode at its own wavevectors.", "The remaining notes are on the crystal's structure and ground state.", "Learned potentials relaxed some other structures of this formula and put them higher, and DFT didn't calculate them, so one may still be lower."]}, "run_times": {"this_property": ["Drawing of randomly displaced supercells: 5 s on 4 vCPUs (AMD EPYC).", "r²SCAN single point, 74 runs: from 9 s (128 atoms, 2 k-points) to 38 s (160 atoms, 6 k-points) on 16 vCPUs, summing to 25 min.", "r²SCAN DFPT permittivity and Born charges with their ground state (32 atoms, 24 k-points, further k-points of its own for the field's response): 32 s on 16 vCPUs (AMD EPYC).", "phono3py and FourPhonon, phonon Boltzmann transport with three-phonon scattering and randomly sampled four-phonon processes, after a fit of force constants to given forces (32 atoms, 175 three-phonon q-points): 12 min on 16 vCPUs (AMD EPYC).", "Together these used 10 vCPU-hours."]}}